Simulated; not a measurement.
{"formula": "RbIrCdH6", "space_group": "P312", "property": "effective masses", "method": {"name": "r²SCAN without spin–orbit coupling or phonons, as the bare bands' conductivity masses, averaged over each edge's carriers at 300 K", "program": "The DFT code and BoltzTraP2 26.3.1", "known_error": "We have no test on the edges of a gap that may lie between d levels, whose masses depend strongly on the functional."}, "notes": ["A carrier's mass is the harmonic mean over directions.", "The distance to the next band is the least at one k-point, among the states within 0.1 eV of the edge.", "Spin–orbit coupling on its heavy atoms can change the masses markedly.", "Coordinates of k are in the reciprocal axes of the conventional cell.", "The remaining notes are on the crystal's structure and ground state.", "The gap in r²SCAN is typically 20 to 30% too narrow, by our tests.", "With spin–orbit coupling a gap in r²SCAN is usually too narrow, so it needn't be nearer the real one than the gap without."], "values": {"electron_mass_mₑ": 1.1, "electron_masses_by_direction_mₑ": {"in the ab plane": 1.2, "along c": 0.94}, "electron_density_of_states_mass_mₑ": 1.7, "effective_density_of_conduction_states_at_300_K_per_cm3": 5.8e+19, "conduction_bottom_at": "near k = (0.33, 0.33, 0.42)", "distance_to_the_next_conduction_band_eV": 1.61, "hole_mass_mₑ": 2.0, "hole_masses_by_direction_mₑ": {"in the ab plane": 1.5, "along c": 5.4}, "hole_density_of_states_mass_mₑ": 2.7, "effective_density_of_valence_states_at_300_K_per_cm3": 1.1e+20, "valence_top_at": "near k = (0, 0, 0.32)", "distance_to_the_next_valence_band_eV": 0.0}, "structure": {"cell": {"a": 4.903, "c": 6.117}, "sites": [["Rb", "1a", 0, 0, 0], ["Ir", "1d", "1/3", "2/3", 0.5], ["Cd", "1f", "2/3", "1/3", 0.5], ["H", "6l", 0.0802, 0.3897, 0.3319]], "relaxed_in": "r²SCAN", "starting_structure": "a calculated one from the Alexandria database"}, "ground_state": {"method": "r²SCAN", "program": "dft", "energy_above_hull_meV_per_atom": 0, "magnetic_order": "none"}, "run_times": {"this_property": ["r²SCAN single point with band energies, 3 runs (9 atoms, 81 k-points): from 6 s (bands at 2 k-points) to 14 s (bands at 170 k-points) on 4 vCPUs (Intel Xeon), summing to 28 s.", "r²SCAN single point with band energies, 3 runs (9 atoms, 81 k-points): from 8 s (bands at 289 k-points) to 12 s (bands at 320 k-points) on 16 vCPUs (Intel Xeon), summing to 29 s.", "BoltzTraP2, band interpolation and Boltzmann transport (9 atoms, 3 bands, 488 irreducible k-points): 7 s on 4 vCPUs (Intel Xeon).", "Together these used 10 vCPU-minutes."]}}